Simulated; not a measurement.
{"formula": "Cs2ZrF6", "space_group": "P-3m1", "property": "point defect", "of": {"defect": "Cr on Zr's site"}, "method": {"name": "HSE06 supercell at one k-point, with the atoms held where r²SCAN left them after a search in PBEsol, and corrected for its size", "program": "VASP 6.6.1, with our DFT code for the band gap and the permittivities, and pydefect 0.10.1 for the correction", "known_error": "Twelve levels of V to Ni in five semiconductors, none an oxide or halide, lay 0.2 eV too near the valence band on average and up to 0.75."}, "notes": ["Charges from +2 to −2 were calculated, in a supercell of 54 atoms whose images lie 10.0 Å apart. There, at one mean-value k-point, away from Γ, VASP relaxed 32 defect structures with PBEsol, and then, with r²SCAN, the best at each charge that the defect held. A relaxation stops, often at its first step in the second functional, once it is predicted to gain under 4 meV more in the first or 8 meV in the second, and that gain is counted. One that runs out of steps may have up to 50 meV left. The size correction (after Kumagai and Oba) uses a static permittivity of 7.5 to 7.6 by axis.", "VASP then ran HSE06 on five of the defect's structures and on the perfect cell, with the atoms held. Those are the states that were stable in r²SCAN or might become so, with any other spin that lay lowest in PBEsol but that neither of the two could hold, and the hybrid hasn't tested any other charge. The valence-band top is the perfect cell's highest level, moved by r²SCAN's step from its k-point to the true top, and the gap of 9.2 eV is HSE06's by our DFT code.", "Only the nearest neighbours are listed, so longer bonds may be left out.", "The remaining notes are on the crystal's structure and ground state.", "The gap of a halide in r²SCAN is typically 25 to 35% too narrow, by our tests."], "caution": "Some of these results are doubtful; see the notes after them.", "structure": {"cell": {"a": 6.4, "c": 4.977}, "sites": [["Cs", "2d", "1/3", "2/3", 0.3023], ["Zr", "1a", 0, 0, 0], ["F", "6i", 0.1521, 0.8479, 0.7771]], "relaxed_in": "r²SCAN", "starting_structure": "a measured one from the Crystallography Open Database"}, "values": {"host_band_gap_eV": 9.22, "stable_charges": [1, 0, -1, -2], "transition_levels": [{"charges": "+1/0", "above_valence_band_eV": 1.83, "below_conduction_band_eV": 7.38}, {"charges": "0/-1", "above_valence_band_eV": 4.37, "below_conduction_band_eV": 4.84}, {"charges": "-1/-2", "above_valence_band_eV": 8.75, "below_conduction_band_eV": 0.47}]}, "ground_state": {"method": "r²SCAN", "program": "our DFT code", "energy_above_hull_meV_per_atom": 0, "magnetic_order": "none"}, "notes_on_the_results": {"notes": ["As the Fermi level rises through the gap, the defect's charge goes from +1 to 0, then −1, then −2. (+1/0) lies 1.83 eV above the valence-band top and 7.38 eV below the conduction-band bottom. (0/−1) lies 4.37 eV above the valence-band top and 4.84 eV below the conduction-band bottom. (−1/−2) lies 8.75 eV above the valence-band top and 0.47 eV below the conduction-band bottom.", "Counting from the valence-band top, the study from r²SCAN's energies, in the same gap, has (+2/+1) at 0.44 eV; (+1/0) at 2.51 eV; (0/−1) at 4.80 eV; (−1/−2) at 9.07 eV.", "At a charge of +1, with one unpaired electron and 95% of the atoms' spin on one Cr, it has 6 F at 1.78 Å, where Zr had 6 F at 2.02 Å. At a charge of 0, with two unpaired electrons and 98% of the atoms' spin on one Cr, it has 6 F at 1.84 Å, where Zr had 6 F at 2.02 Å. At a charge of −1, with three unpaired electrons and 98% of the atoms' spin on one Cr, it has 6 F at 1.93 Å, where Zr had 6 F at 2.02 Å. At a charge of −2, with four unpaired electrons and 98% of the atoms' spin on one Cr, it has 5 F at 2.00 to 2.35 Å, where Zr had 6 F at 2.02 Å (of which 1 F is now 2.53 Å away).", "At a charge of 0 and −2 at least one starting structure didn't settle, or rearranged the whole cell, and is left out. Where Cr has a partly filled d or f shell, its levels are less sure, since its structures and spins come from semilocal functionals, and a hybrid too can misplace such a shell.", "In the study in r²SCAN, the last electron at a charge of −2 is bound hardly more deeply, if at all, than one that traps itself in the perfect crystal, which gains 1.42 eV with its self-interaction avoided. So it may belong or pass to the host, and that charge may not be stable. HSE06 often makes so wide a gap too narrow, by a few tenths of an eV or, in the widest, by over 2 eV, so levels may lie further from one edge or both than is given, and one just inside the true gap may be missed.", "The remaining notes are on the crystal's structure and ground state.", "Learned potentials relaxed some other structures of this formula and put them higher, and DFT didn't calculate them, so one may still be lower."]}, "run_times": {"this_property": ["Our DFT code, r²SCAN single point (9 atoms, 60 k-points): 10 s on 4 vCPUs (Intel Xeon).", "Our DFT code, HSE06 single point with band energies (9 atoms, 36 k-points, bands at 2 k-points): 24 s on 16 vCPUs (Intel Xeon).", "Our DFT code, r²SCAN single point with band energies (9 atoms, 150 k-points, bands at 4 k-points): 12 s on 4 vCPUs (Intel Xeon).", "Our DFT code, r²SCAN DFPT Γ-point phonons, permittivity and Born charges with their ground state (9 atoms, 60 k-points, further k-points of its own for the field's response): 15 s on 16 vCPUs (AMD EPYC).", "pydefect, finite-size charge corrections, 27 runs: 1 to 3 s each on 4 vCPUs, summing to 61 s.", "Its runs, timed or not, include those on the perfect crystal, and the semilocal search for the defect's structures."]}}